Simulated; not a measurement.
{"what": "The passage of one Ti atom through monolayer 1T-TiS₂ with two S vacancies, one in each face and as close as they can be.", "series": ["Metals through monolayer 1T-TiS₂ with two S vacancies, one in each face and as close as they can be (the metal changes)", "Ti through openings in monolayer 1T-TiS₂ (the opening changes)", "Ti through sheets with two chalcogen vacancies, one in each face and as close as they can be (the sheet changes)"], "method": "Plane-wave PAW DFT in our DFT code, with a smooth cutoff about 360 eV, Gaussian smearing of 0.05 eV, a dipole correction and a search for lower electronic states at each minimum and top. Structures, and every value that names no other method, are from r²SCAN+rVV10 on a shifted 2×2 k-mesh, at its own lattice constant. The values of HSE06+rVV10, rev-vdW-DF2, RPBE are single points at those structures, and not their own minima or saddles. HSE06's rVV10 has our DFT code's own fitted damping. RPBE has no dispersion. Each value under energies includes the change that r²SCAN+rVV10 gave on a shifted 4×4 k-mesh. The periodic cell is neutral, with one guest, and the sheet free-standing, with no substrate, metal film or field. Energies are static, with no zero-point or thermal terms, and with collinear spin and no spin–orbit coupling.", "search": "The learned potential PET-MAD-S 1.6 proposed the structures: it dropped the atom on up to ten spots of each face (or of one, where they're alike) and put it at 16 random places in the sheet, all within 3.2 Å of the defect's middle, and relaxed 9 ways through, of which 3 had their minima relaxed in DFT. The minima and tops given here were then relaxed in r²SCAN+rVV10, with every atom free and the cell fixed, the tops by a climbing elastic band. The atom was also dropped into the widest channel in r²SCAN+rVV10 itself. The path is the lowest over all those hops, which may be joined through copies by symmetry. Hops that looked far lower than the highest weren't climbed. No path was tried on which the atom stays behind in place of one of the sheet's, so a lower route may exist. The landings and the path were chosen on the coarser k-mesh. In choosing the deepest minimum, one more within 0.15 eV of the lowest was also compared on the finer one.", "lab_check": "The barriers are unchecked, as we found no measured one for a metal's passage through a known opening. Against related measurements, mostly on supported sheets or bulk crystals, r²SCAN+rVV10 missed two of our marks. Taking a top under the free atom's energy plus 0.3 eV as passable, it gave 4 of 5 reported outcomes (3 of them inferred with DFT's help), but not the only one that was blocked, Au at bilayer silica. For K on graphene it gave a binding 46% (0.46 eV) stronger, and a height just over 7% lower, than those on graphite, against marks of 25% and 7%. It met our marks on 6 bond lengths in graphene's holes (1.2% off on average; 4 are EXAFS fits of N-doped carbon powders) and on adatoms' sites and magnetism (5 of 6 right, but not Co's site).", "known_errors": "The search can miss a lower path or minimum. A second one, with other random starts and twice the effort, moved 5 of 58 random cases' barriers by over 0.1 eV: one down by 0.4 eV (53%), and four up by 8 to 14%. Another learned potential led DFT to a barrier over 0.1 eV lower in 2 of 27 (by 4 to 5%), and to such a deeper minimum in 1 of 28 (by 7% of its binding). Cells about twice as large moved 10 barriers by 0.05 eV on average (1.5% of their mean, but 45% of the smallest), and their binding energies by up to 7%, though the cases that depend most on the k-mesh weren't among them. In 4 cases VASP, on the same structures, differed by up to 0.02 eV in the barrier (at most 8%) and up to 0.13 eV in the binding energy (29% of that one).", "definitions": "A minimum counts if the guest has pulled none of the sheet's atoms from its place and lies within 4.0 Å of the defect's axis, or else only where no other was found. A landing is the lowest such one that an atom dropped from that side relaxed into, which can lie within the sheet, or at which the proposed paths stopped at over 1.9 Å from the middle on that side, if the way from there has the same top. A barrier is the path's top over that landing, so it leaves out the energy to get away again afterwards. The binding energy is the free atom's and the empty sheet's, less that of the deepest minimum that counts, which needn't lie on the path. A height is over the sheet's middle plane, as that lies about the atom. The solid metal is hcp Ti.", "empty_sheet": {"cell": "Ti16S30", "unstrained_lattice_constant_A": 3.411, "faces_are_alike": true, "widest_straight_channel_radius_to_the_nuclei_A": 2.22, "cell_moment_muB": {"r²SCAN+rVV10": 4.0, "HSE06+rVV10": 4.0, "rev-vdW-DF2": 3.29, "RPBE": 3.78}, "work_function_of_the_upper_face_eV": 5.61, "about": "This is the lowest form that was found from starts near the plain cut. One whose atoms have hopped to other sites could be lower.", "largest_move_as_the_opening_relaxed_A": 0.51}, "free_atom_moment_muB": {"r²SCAN+rVV10": 4.0, "HSE06+rVV10": 2.0, "rev-vdW-DF2": 3.47, "RPBE": 3.67}, "outcome": "A trap lies on the path, out of which the atom has to climb about 1.0 eV in r²SCAN+rVV10, more than the barrier from above. In its deepest minimum the guest has opened a bond of the sheet, and pushed one Ti 1.8 Å from its site. That minimum still counts, as each atom keeps at least half of its bonds.", "energies": {"barrier_from_above_eV": {"r²SCAN+rVV10": 0.71, "HSE06+rVV10": 0.55, "rev-vdW-DF2": 0.62, "RPBE": 0.65}, "top_over_the_free_atom_eV": {"r²SCAN+rVV10": -4.12, "HSE06+rVV10": -4.04, "rev-vdW-DF2": -4.72, "RPBE": -4.07}, "top_over_the_deepest_minimum_eV": {"r²SCAN+rVV10": 1.04, "HSE06+rVV10": 0.99, "rev-vdW-DF2": 0.97, "RPBE": 0.91}, "top_over_the_solid_metal_eV": {"r²SCAN+rVV10": 0.75}, "deepest_minimum_over_an_adatom_on_the_perfect_sheet_eV": {"HSE06+rVV10": -0.2, "rev-vdW-DF2": 0.25, "RPBE": 0.35}, "top_over_an_adatom_on_the_perfect_sheet_eV": {"r²SCAN+rVV10": 1.32, "HSE06+rVV10": 0.79, "rev-vdW-DF2": 1.21, "RPBE": 1.25}}, "landing_from_above": {"height_A": 2.07, "nearest_neighbours_A": {"S": [2.32, 2.34, 2.46], "Ti": [2.78, 2.88, 3.39]}, "guest_hirshfeld_moment_muB": 0.97, "guest_bader_charge_e": 1.32, "sheet_bonds_opened": ["S–Ti from 2.51 to 4.26 Å"], "sheet_bonds_made": ["S–Ti from 4.40 to 2.52 Å"], "largest_move_of_a_sheet_atom_A": 1.86, "cell_moment_muB": {"r²SCAN+rVV10": 4.0, "HSE06+rVV10": 4.0, "rev-vdW-DF2": 2.75, "RPBE": 3.84}, "work_function_of_the_upper_face_eV": 4.99}, "deepest_minimum": {"height_A": -0.54, "nearest_neighbours_A": {"S": [2.31, 2.32, 2.41, 2.44, 2.5], "Ti": [2.69, 3.11, 3.15]}, "guest_hirshfeld_moment_muB": 0.04, "guest_bader_charge_e": 1.67, "sheet_bonds_opened": ["S–Ti from 2.30 to 4.78 Å", "S–Ti from 2.51 to 3.73 Å", "S–Ti from 2.51 to 3.97 Å"], "sheet_bonds_made": ["S–Ti from 3.79 to 2.32 Å", "S–Ti from 4.40 to 2.74 Å"], "largest_move_of_a_sheet_atom_A": 1.77, "cell_moment_muB": {"r²SCAN+rVV10": 0.0, "HSE06+rVV10": 0.0, "rev-vdW-DF2": 0.02, "RPBE": 1.91}, "work_function_of_the_upper_face_eV": 5.19}, "top_of_the_path": {"height_A": -1.3, "nearest_neighbours_A": {"S": [2.33, 2.41, 2.46, 2.59], "Ti": [2.62, 3.07, 3.28]}, "guest_hirshfeld_moment_muB": 0.81, "guest_bader_charge_e": 1.44, "sheet_bonds_opened": ["S–Ti from 2.51 to 3.42 Å"], "sheet_bonds_made": ["S–Ti from 3.79 to 2.53 Å"], "largest_move_of_a_sheet_atom_A": 0.98, "cell_moment_muB": {"r²SCAN+rVV10": 4.0, "HSE06+rVV10": 4.0, "rev-vdW-DF2": 1.64, "RPBE": 3.94}, "work_function_of_the_upper_face_eV": 5.43, "energy_of_bending_the_sheet_alone_eV": 2.13}, "path": {"about": "From above to below, in r²SCAN+rVV10, without the finer mesh. Energies count from the landing from above, and the images' include the smearing's entropy.", "steps": [{"minimum_eV": 0.0, "height_A": 2.07, "nearest_neighbours_A": {"S": [2.32, 2.34, 2.46], "Ti": [2.78, 2.88, 3.39]}}, {"hop": "climbed", "top_eV": 0.2, "images_height_A": [2.07, 1.68, 1.33, 1.29, 1.3], "images_eV": [0.0, 0.2, 0.02, -0.08, -0.32], "images_cell_moment_muB": [4.0, 4.0, 0.0, 0.0, 0.0]}, {"minimum_eV": -0.33, "height_A": 1.3, "nearest_neighbours_A": {"S": [2.28, 2.32, 2.33, 2.46], "Ti": [2.7, 2.79, 2.92]}}, {"hop": "climbed", "top_eV": 0.55, "images_height_A": [1.3, 1.22, 1.02, 0.51, 0.34, 0.21, -0.11, -0.54], "images_eV": [-0.32, 0.09, 0.32, 0.55, 0.56, 0.38, 0.11, -0.33], "images_cell_moment_muB": [0.0, 0.0, 2.0, 2.0, 2.0, 2.0, 0.0, 0.0]}, {"minimum_eV": -0.33, "height_A": -0.54, "nearest_neighbours_A": {"S": [2.31, 2.32, 2.41, 2.44, 2.5], "Ti": [2.69, 3.11, 3.15]}}, {"hop": "climbed", "top_eV": 0.55, "images_height_A": [-0.54, -0.84, -1.22, -1.27, -1.24, -1.36, -1.46], "images_eV": [-0.33, 0.05, 0.11, 0.55, 0.53, 0.44, 0.2], "images_cell_moment_muB": [0.0, 0.0, 2.0, 2.0, 2.0, 4.0, 4.0]}, {"minimum_eV": 0.19, "height_A": -1.46, "nearest_neighbours_A": {"S": [2.29, 2.4, 2.43, 2.53], "Ti": [2.51, 3.21, 3.39]}}, {"hop": "climbed", "top_eV": 0.71, "images_height_A": [-1.46, -1.3, -1.27, -1.3, -1.34, -1.3, -1.3], "images_eV": [0.2, 0.71, 0.45, 0.22, 0.02, 0.01, -0.33], "images_cell_moment_muB": [4.0, 4.0, 2.0, 2.0, 0.0, 0.0, 0.0]}, {"minimum_eV": -0.33, "height_A": -1.3, "nearest_neighbours_A": {"S": [2.28, 2.32, 2.33, 2.46], "Ti": [2.7, 2.79, 2.92]}}, {"hop": "a copy of another by symmetry", "top_eV": 0.2, "images_height_A": [-1.3, -1.29, -1.33, -1.68, -2.07], "images_eV": [-0.32, -0.08, 0.02, 0.2, 0.0], "images_cell_moment_muB": [0.0, 0.0, 0.0, 4.0, 4.0]}, {"minimum_eV": 0.0, "height_A": -2.07, "nearest_neighbours_A": {"S": [2.32, 2.34, 2.46], "Ti": [2.78, 2.88, 3.39]}}], "crosses_this_far_from_the_axis_A": 1.8, "higher_paths_tops_eV": [0.95, 1.12]}, "structures": {"about": "Cartesian positions in Å, from r²SCAN+rVV10, of the guest and of 24 of the sheet's atoms about its way.", "cell": [[13.645, 0.0, 0.0], [-6.822, 11.817, 0.0], [0.0, 0.0, 17.0]], "empty": ["Ti -1.10 1.92 0.00", "Ti -2.64 4.57 0.00", "S -0.89 3.58 1.48", "S -2.65 2.56 -1.48", "Ti 1.10 -1.92 0.00", "S 2.65 -2.56 1.48", "S 0.89 -3.58 -1.48", "Ti 2.85 1.65 -0.14", "S 4.23 0.52 1.38", "S 2.38 -0.47 -1.25", "Ti 0.89 4.48 -0.01", "S 2.57 3.41 1.38", "S 0.79 2.30 -1.25", "S -0.85 5.42 -1.43", "S -5.96 0.47 1.44", "S -4.38 -2.52 1.50", "Ti -4.32 1.47 0.01", "S -2.38 0.47 1.25", "S -4.23 -0.52 -1.38", "S -4.27 3.44 1.43", "Ti -0.89 -4.48 0.01", "Ti -2.85 -1.65 0.14", "S -0.79 -2.30 1.25", "S -2.57 -3.41 -1.38"], "landing_from_above": ["Ti 0.69 1.79 1.67", "Ti -0.81 2.06 -0.65", "Ti -2.70 4.47 -0.10", "S -0.88 3.44 1.24", "S -2.80 2.58 -1.64", "Ti 0.92 -1.82 0.23", "S 2.59 -2.50 1.57", "S 0.77 -3.50 -1.24", "Ti 2.67 1.56 -0.41", "S 4.02 0.55 1.33", "S 2.30 -0.58 -1.30", "Ti 0.86 4.61 -0.20", "S 2.43 3.33 1.31", "S 0.99 2.67 -1.85", "S -0.92 5.53 -1.47", "S -6.00 0.58 1.42", "S -4.35 -2.52 1.65", "Ti -4.58 1.65 -0.16", "S -0.69 0.08 0.58", "S -3.99 -0.47 -1.04", "S -4.24 3.37 1.38", "Ti -0.91 -4.59 0.28", "Ti -2.63 -1.81 0.38", "S -0.83 -2.65 1.71", "S -2.54 -3.43 -1.18"], "deepest_minimum": ["Ti -0.33 1.74 -0.50", "Ti -2.38 2.00 1.22", "Ti -2.55 4.60 -0.10", "S -0.59 3.41 1.21", "S -2.48 2.29 -1.21", "Ti 0.73 -1.85 0.52", "S 2.63 -2.44 1.60", "S 0.82 -3.35 -1.17", "Ti 2.81 1.79 -0.44", "S 4.08 0.56 1.12", "S 1.31 -0.02 -0.90", "Ti 0.98 4.55 -0.30", "S 2.58 3.43 1.13", "S 1.09 2.84 -1.94", "S -0.89 5.53 -1.55", "S -5.97 0.54 1.33", "S -4.37 -2.58 1.60", "Ti -4.63 1.45 -0.34", "S -1.21 0.00 1.07", "S -4.02 -0.60 -1.23", "S -4.28 3.34 1.28", "Ti -0.83 -4.59 0.17", "Ti -2.69 -1.81 0.35", "S -0.95 -2.84 1.80", "S -2.47 -3.40 -1.25"], "top_of_the_path": ["Ti -1.44 0.60 -1.21", "Ti -1.62 2.39 0.70", "Ti -2.55 4.83 -0.16", "S -0.79 4.09 1.89", "S -2.60 2.60 -1.52", "Ti 0.95 -1.92 0.25", "S 2.66 -2.56 1.52", "S 0.80 -3.47 -1.37", "Ti 2.75 1.60 -0.04", "S 4.24 0.51 1.36", "S 2.14 -0.44 -1.13", "Ti 0.76 4.43 0.16", "S 2.55 3.40 1.44", "S 0.39 2.19 -0.79", "S -0.75 5.44 -1.48", "S -5.86 0.49 1.22", "S -4.38 -2.52 1.41", "Ti -4.49 1.48 -0.38", "S -1.72 0.17 1.14", "S -3.76 -0.51 -1.50", "S -3.95 3.23 1.21", "Ti -0.86 -4.60 0.10", "Ti -2.64 -1.85 0.19", "S -0.84 -2.68 1.56", "S -2.48 -3.53 -1.38"]}, "run_times": ["relaxation with r²SCAN+rVV10 in our DFT code (3 atoms): 6 s on 8 vCPUs (AMD EPYC).", "starting structures, relaxed by the learned potential PET-MAD-S 1.6 (46 atoms): 52 s on 4 vCPUs (AMD EPYC).", "r²SCAN+rVV10 relaxations in our DFT code, with searches for lower electronic states, 28 runs (46 to 47 atoms): 158 to 899 s each on 16 vCPUs (AMD EPYC, Intel Xeon).", "a search for resting places and paths, by the learned potential PET-MAD-S 1.6 (47 atoms): 781 s on 8 vCPUs (AMD EPYC).", "r²SCAN+rVV10 climbing elastic band in our DFT code, with a search for lower electronic states at its top, 12 runs (47 atoms): 679 to 5,927 s each on 16 vCPUs (AMD EPYC).", "single points in our DFT code, with searches for lower electronic states, by r²SCAN+rVV10, rev-vdW-DF2, RPBE, 6 runs (1 to 47 atoms): 481 to 941 s each on 16 vCPUs (AMD EPYC).", "HSE06+rVV10 single point in our DFT code, started from r²SCAN+rVV10's, with searches for lower electronic states, 4 runs (46 to 47 atoms): 33 to 65 s each on one H200.", "single points in our DFT code, with searches for lower electronic states, by r²SCAN+rVV10 (46 atoms): 141 s on 16 vCPUs (AMD EPYC).", "HSE06+rVV10 single point in our DFT code, started from r²SCAN+rVV10's, with searches for lower electronic states (1 atoms): 19 s on one H100.", "r²SCAN+rVV10 single points of the free atom in our DFT code, from 2 starts of its spin, with searches for lower electronic states (1 atoms): 223 s on 8 vCPUs (Intel Xeon).", "rev-vdW-DF2 single points of the free atom in our DFT code, from 2 starts of its spin, with searches for lower electronic states (1 atoms): 129 s on 8 vCPUs (Intel Xeon).", "RPBE single points of the free atom in our DFT code, from 2 starts of its spin, with searches for lower electronic states (1 atoms): 143 s on 8 vCPUs (Intel Xeon).", "HSE06+rVV10 single points of the free atom in our DFT code, from 2 starts of its spin, with searches for lower electronic states (1 atoms): 151 s on 8 vCPUs (AMD EPYC).", "r²SCAN+rVV10 relaxation of the solid metal in our DFT code (2 atoms): 10 s on 8 vCPUs (AMD EPYC)."]}